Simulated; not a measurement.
{"property": "core-level binding energies and their shifts (XPS)", "surface": "hydroxylated monoclinic ZrO₂(-111), with 4.5 bridging OH per nm²", "species": "ClF3 (chlorine trifluoride), adsorbed whole. 1 of its F is bonded to 1 Zr of the surface; its Cl is bonded to 1 O of the surface. It accepts 1 hydrogen bond.", "structure_from": "r²SCAN+rVV10 in our DFT code relaxed it, after a search with a learned potential. It's the lowest structure found in which the adsorbate stays whole, but the search also met a lower product of a reaction. In that functional it lies at -1.68 eV from the clean slab and the free adsorbate.", "series": ["Core levels after adsorption of fluorinating gases on hydroxylated monoclinic ZrO₂(-111), with 4.5 bridging OH per nm², changing the gas", "Core levels after adsorption of the compounds MF3 on hydroxylated monoclinic ZrO₂(-111), with 4.5 bridging OH per nm², changing the central atom M", "Core levels after adsorption of ClF3 on hydroxylated crystalline oxides, changing the oxide", "Core levels after adsorption of ClF3 on monoclinic ZrO₂(-111), changing how the surface is ended"], "slab": "The slab was cut from the bulk crystal, with 3 trilayers, of which the lowest is held. Water was split on it, at places that were sought with the learned potential PET-MAD and ranked in r²SCAN+rVV10. Its back has the same ending, which is held too. Here its cell has 12 H, 78 O, 36 Zr, Cl and 3 F in all, on 1.33 nm², which makes 0.75 of the added species per nm². Every OH bridges two Zr, whereas half of those on the like face of HfO₂ are terminal, so the two differ in their sites as well as their cation.", "definition": "A binding energy is the energy that takes one electron out of that atom's core shell, with the other electrons relaxed and the nuclei held, as in the main line of an X-ray photoelectron spectrum (XPS). It counts from the clean face's vacuum level, with the substrate's own lines held where they are on the clean face, as spectra are aligned in practice. A measured spectrum counts from the sample's Fermi level, and so lies several eV lower, so it's the distances between the lines here, the substrate's included, that compare with one. A shift is this line less the other, so that a positive one is a higher binding energy. Its initial-state part is the change in the depth of the shell's Kohn–Sham level without a hole, and its final-state part is the rest, which is negative where the hole is better screened. Satellites, multiplets and vibrations are left out.", "method": "Plane-wave PAW DFT in VASP 6.6.1, in r²SCAN, HSE06 and PBEsol, all on that one structure, with a cutoff of 450 eV, real-space projectors, Gaussian smearing of 0.05 eV, the Γ point, and the Coulomb kernel cut off across the vacuum. The PAW files are H, O, Zr_sv, Cl_GW and F. Each energy is the difference of two self-consistent total energies, with and without the hole (ΔSCF). The hole is spherical and has no spin, and the rest of the core is frozen. The runs have no spin. The electron leaves the slab. Our own classical correction turns the thin slab, with a hole in every cell, into a thick solid with one hole. It treats the hole as a charge in a layered dielectric (after Komsa and Pasquarello, Phys. Rev. Lett. 110, 095505, 2013), whose permittivity is the slab's own answer to a field in r²SCAN. With a hole the bands' fillings are held, with few or no empty bands, so VASP's warnings of too few bands and of their order are expected. The energy is minimised until a step gains under 3 meV, or for at most 16 steps (twice, if those still gain over 30), in PBEsol from the ground state's orbitals, and then in each other functional from the last one's. That aims at the state which grows out of the ground state, though where the hole pulls an empty level down, electrons can drift into it. Charges are Bader's, from critic2, and count the hole's own. They're only a rough guide to a shift, since a hole makes its atom's basin swell, and the border between two atoms of one element moves easily. So a species' gain of Bader electrons overstates what the hole draws from the slab, most of all where its atom is bonded to the surface. A bond here is a distance within about 0.4 Å of the sum of two covalent radii.", "scale": "The calculation gives only differences, so each functional is made to match one measured line of each element, which no shift depends on: Cl 2p3/2 at 207.39 eV in HCl gas (as given by Beach, 1985); F 1s at 694.31 eV in HF gas (as given by Beach, 1985); Zr 3d5/2 at 178.8 eV from the Fermi level in zirconium (as given by the X-Ray Data Booklet), with HSE06 made to match r²SCAN on ZrCl4 gas instead; O 1s at 539.9 eV in H2O gas (as given by Ozaki et al., 2016). ", "known_errors": "Our lab check was on OH, water and small molecules on oxides, half of them on TiO₂. r²SCAN missed 14 measured shifts between two lines of one element in one sample by 0.30 eV on average, or 11% of their mean size (HSE06 by 0.31 eV and PBEsol by 0.29 eV), and by 1.1 at most, and had the right sign in 14 of the 14 of 0.2 eV or more. It missed 4 distances between lines of unlike elements by 0.34 eV on average, or 0.16% (HSE06 by 0.26 eV and PBEsol by 0.53 eV), and by 0.5 at most. That met our own marks. It had no case like this one, with such a species on this sort of substrate, so these values' errors may be larger. A transition metal's own line in a compound is less sure: r²SCAN missed 6 measured shifts of Ti, Cr, Fe and Co between gases by 0.45 eV on average, or 18% (HSE06 by 0.30 eV). The scale of Zr is set in a metallic crystal, and carries over to other materials less well. On such scales r²SCAN's binding energies of gases were off from measurements by -0.1 to +0.1 eV for Sn, -1.2 to -0.3 eV for Ti, -1.1 to -0.3 eV for Cr, +0.3 to +0.4 eV for Fe and +0.2 to +0.9 eV for Co (at most 0.3%), and no other element was tested. A distance between such a line and another element's has that error too, and shifts between like compounds should be surer. On the molecules by which we chose the PAW files, r²SCAN's shifts differed on average from those of all-electron PySCF, whose whole core relaxes, by 0.09 eV for Cl (3%; 7 molecules; 0.03 eV in the final-state part alone), 0.03 eV for F (3%; 8 molecules; 0.01 eV in the final-state part alone), 0.05 eV for Zr (2%; 4 molecules; 0.05 eV in the final-state part alone) and 0.03 eV for O (2%; 8 molecules; 0.05 eV in the final-state part alone). In tests on a few insulators and semiconductors, a line moved by 0.03 eV on average and 0.16 at most with the holes twice as far apart, at the same coverage (21 holes, in PBEsol); by 0.03 eV on average and 0.10 at most with a thicker slab (9 holes, in PBEsol); by 0.01 eV on average and 0.08 at most with a finer k-mesh (15 holes, in PBEsol); by 0.03 eV on average and 0.13 at most with a cutoff of 600 eV and exact projectors (9 holes, in r²SCAN). Between our thin slabs of one compound, the distance of the substrate's own lines from each other varies by up to about 0.4 eV (0.7 in SrTiO₃). No shift of a surface species from a free molecule was checked against measurements, and such a one also has the error of the face's vacuum level. The lines are for this coverage, and include the field of the species in the other cells. In three PBEsol tests outside metals, a quarter of the coverage moved a line by 0.14 to 0.37 eV, or 14 to 27% of the species' change to the vacuum level. A line also depends on its structure: bonds 0.02 Å shorter moved one molecule's Hf 4f by 0.22 eV.", "substrate": {"about": "Its own lines are of a hole on one atom near the clean slab's middle, which is only 5 Å under its outermost atoms, moved by their initial-state shifts to the mean of that element's atoms there.", "binding_energy_eV": {"Zr 3d5/2": {"r²SCAN": 186.1, "HSE06": 186.12, "PBEsol": 185.78}, "O 1s": {"r²SCAN": 534.66, "HSE06": 534.63, "PBEsol": 534.83}}, "standard_deviation_of_those_atoms'_levels_in_r²SCAN_eV": {"Zr": 0.05, "O": 0.22}, "electronic_permittivity_in_the_slab's_middle_in_r²SCAN": 4.9, "change_of_the_vacuum_level_from_the_clean_face's_in_r²SCAN_eV": 0.72}, "lines": [{"line": "Cl 2p3/2", "atom": "Cl1", "which_is": "Cl in ClF3, bonded to 2 F, and to O of the surface", "atoms_like_it_with_itself": 1, "bond_lengths_ang": {"F": [1.75, 1.76], "surface O": [1.91]}, "height_over_the_clean_face's_outermost_heavy_atom_ang": 1.0, "doubt": "Its energy was slow to settle, probably as electrons drifted into a level that the hole pulls down. So every functional's value may include some or all of that transfer, and a measured line may be split, or lie higher. ", "binding_energy_eV": {"r²SCAN": 208.11, "HSE06": 208.85, "PBEsol": 207.97}, "shifts": [{"from": "free ClF3's Cl bonded to 3 F", "eV": {"r²SCAN": -4.68, "HSE06": -4.27, "PBEsol": -4.61}, "initial-state_part_in_r²SCAN_eV": -1.66, "final-state_part_in_r²SCAN_eV": -3.02}], "in_r²SCAN": {"bader_charge_without_and_with_the_hole_e": [1.09, 1.04], "species'_gain_of_bader_electrons_with_the_hole": 0.65, "correction_for_the_hole's_images_already_included_eV": 2.37}}, {"line": "F 1s", "atom": "F2", "which_is": "F in ClF3, bonded to Zr of the surface", "atoms_like_it_with_itself": 1, "bond_lengths_ang": {"surface Zr": [2.15]}, "height_over_the_clean_face's_outermost_heavy_atom_ang": 0.6, "binding_energy_eV": {"r²SCAN": 688.78, "HSE06": 688.68, "PBEsol": 688.86}, "shifts": [{"from": "free ClF3's F bonded to Cl (the one at 692.35 eV in r²SCAN, 1.71 Å from its heavy neighbour)", "eV": {"r²SCAN": -3.57, "HSE06": -3.55, "PBEsol": -3.58}, "initial-state_part_in_r²SCAN_eV": -1.55, "final-state_part_in_r²SCAN_eV": -2.02}], "in_r²SCAN": {"bader_charge_without_and_with_the_hole_e": [-0.62, 0.01], "species'_gain_of_bader_electrons_with_the_hole": 0.26, "correction_for_the_hole's_images_already_included_eV": 2.46}}, {"line": "F 1s", "atom": "F3", "which_is": "F in ClF3, bonded to Cl", "atoms_like_it_with_itself": 1, "bond_lengths_ang": {"Cl": [1.76]}, "height_over_the_clean_face's_outermost_heavy_atom_ang": 2.7, "doubt": "Its energy was slow to settle, probably as electrons drifted into a level that the hole pulls down. So every functional's value may include some or all of that transfer, and a measured line may be split, or lie higher. ", "binding_energy_eV": {"r²SCAN": 688.65, "HSE06": 688.55, "PBEsol": 688.73}, "shifts": [{"from": "free ClF3's F bonded to Cl (the one at 694.77 eV in r²SCAN, 1.61 Å from its heavy neighbour)", "eV": {"r²SCAN": -6.13, "HSE06": -6.32, "PBEsol": -5.91}, "initial-state_part_in_r²SCAN_eV": -3.64, "final-state_part_in_r²SCAN_eV": -2.49}], "in_r²SCAN": {"bader_charge_without_and_with_the_hole_e": [-0.47, 0.08], "species'_gain_of_bader_electrons_with_the_hole": 0.44, "correction_for_the_hole's_images_already_included_eV": 2.65}}, {"line": "F 1s", "atom": "F4", "which_is": "F in ClF3, bonded to Cl", "atoms_like_it_with_itself": 1, "bond_lengths_ang": {"Cl": [1.75]}, "hydrogen_bonds": ["accepted from O, 1.78 Å from the H"], "height_over_the_clean_face's_outermost_heavy_atom_ang": 1.2, "doubt": "Its energy was slow to settle, probably as electrons drifted into a level that the hole pulls down. So every functional's value may include some or all of that transfer, and a measured line may be split, or lie higher. ", "binding_energy_eV": {"r²SCAN": 689.89, "HSE06": 690.04, "PBEsol": 689.84}, "shifts": [{"from": "free ClF3's F bonded to Cl (the one at 692.36 eV in r²SCAN, 1.71 Å from its heavy neighbour)", "eV": {"r²SCAN": -2.47, "HSE06": -2.2, "PBEsol": -2.6}, "initial-state_part_in_r²SCAN_eV": -0.11, "final-state_part_in_r²SCAN_eV": -2.36}], "in_r²SCAN": {"bader_charge_without_and_with_the_hole_e": [-0.47, 0.05], "species'_gain_of_bader_electrons_with_the_hole": 0.38, "correction_for_the_hole's_images_already_included_eV": 2.48}}, {"line": "Zr 3d5/2", "atom": "Zr5", "which_is": "surface Zr bonded to 6 O, and to F of the species", "atoms_like_it_with_itself": 1, "bond_lengths_ang": {"O": [2.0, 2.06, 2.1, 2.12, 2.3, 2.43], "species F": [2.15]}, "height_over_the_clean_face's_outermost_heavy_atom_ang": -1.5, "binding_energy_eV": {"r²SCAN": 186.05, "HSE06": 186.07, "PBEsol": 185.75}, "shifts": [{"from": "the substrate's own line", "eV": {"r²SCAN": -0.05, "HSE06": -0.05, "PBEsol": -0.04}, "initial-state_part_in_r²SCAN_eV": -0.2, "final-state_part_in_r²SCAN_eV": 0.15}], "in_r²SCAN": {"bader_charge_without_and_with_the_hole_e": [2.67, 2.74], "correction_for_the_hole's_images_already_included_eV": 2.23}}, {"line": "O 1s", "atom": "O6", "which_is": "surface O bonded to 3 Zr, and to Cl of the species", "atoms_like_it_with_itself": 1, "bond_lengths_ang": {"Zr": [2.19, 2.43, 2.49], "species Cl": [1.91]}, "height_over_the_clean_face's_outermost_heavy_atom_ang": -0.9, "binding_energy_eV": {"r²SCAN": 535.25, "HSE06": 535.25, "PBEsol": 535.41}, "shifts": [{"from": "the substrate's own line", "eV": {"r²SCAN": 0.59, "HSE06": 0.61, "PBEsol": 0.58}, "initial-state_part_in_r²SCAN_eV": 0.84, "final-state_part_in_r²SCAN_eV": -0.25}], "in_r²SCAN": {"bader_charge_without_and_with_the_hole_e": [-1.09, -0.72], "correction_for_the_hole's_images_already_included_eV": 2.41}}], "agreement_of_the_functionals": {"shifts_whose_sign_they_agree_on": 5, "shifts_whose_sign_they_disagree_on": 0, "other_shifts_within_0.1_eV_of_zero_in_one_or_more": 1, "their_mean_span": "0.22 eV, or 7% of the shifts' mean size"}, "clean_face's_top_atoms'_binding_energies_in_r²SCAN_eV": ["O bonded to H and 2 Zr, 0.0 Å deep: 535.68", "O bonded to H and 2 Zr, 0.3 Å deep: 536.22", "Zr bonded to 7 O, 1.2 Å deep: 186.55", "O bonded to 3 Zr, 1.2 Å deep: 534.07", "Zr bonded to 6 O, 1.7 Å deep: 185.88", "O bonded to 4 Zr, 2.6 Å deep: 534.58", "Zr bonded to 7 O, 2.0 Å deep: 186.24", "O bonded to 3 Zr, 1.8 Å deep: 534.34", "O bonded to 3 Zr, 2.8 Å deep: 534.17"], "structure": {"about": "In Å, with z along the outward normal. The atoms with lines are numbered, and the rest of the species and the slab's nearest atoms follow.", "cell_ang": [[11.97, 0.0, 0.0], [-4.981, 11.115, 0.0], [0.0, 0.0, 23.0]], "atoms": ["Cl1 0.00 0.00 0.00", "F2 -1.28 1.51 -0.39", "F3 0.07 0.35 1.72", "F4 1.19 -1.26 0.22", "Zr5 -1.48 1.45 -2.52", "O6 -0.08 -0.42 -1.86", "H 0.44 -2.62 -0.64", "O -1.89 3.40 -2.35", "O -1.50 0.98 -4.53", "O 0.54 1.94 -2.78", "O -2.67 -0.23 -2.01", "Zr 1.83 0.21 -2.73", "O -3.62 1.85 -3.28", "Zr -1.82 -2.17 -2.22", "O -0.08 -3.14 -1.27", "O 2.03 -1.83 -3.33", "O -0.65 -2.71 -3.81", "H 2.25 2.00 -0.57", "O 2.70 1.26 -1.01", "O 1.25 0.10 -4.90", "Zr -3.26 1.95 -5.40", "Zr -4.51 -0.15 -3.00", "Zr -3.97 3.92 -2.72", "O 0.62 4.37 -1.29"]}, "run_times": ["the ground state of a slab in VASP, in PBEsol and then r²SCAN and then HSE06, with its answer to a field (130 atoms): 3,163 s on 16 vCPUs (AMD EPYC).", "a core hole of a slab in VASP, in PBEsol and then r²SCAN and then HSE06, 6 runs (130 atoms): 2,240 to 2,847 s each on 16 vCPUs (AMD EPYC, Intel Xeon)."]}